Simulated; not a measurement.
{"formula": "LuNiSi2", "space_group": "Cmcm", "property": "Bader charges", "method": {"name": "r²SCAN, with Bader's analysis of the density", "program": "our DFT code", "known_error": "In our tests on over 100 crystals, our DFT code's and VASP's mean charges of an element differed by 0.01 e in the median, and by about 0.3 e at most, in perchlorates, where our DFT code's match a calculation with all the electrons."}, "notes": ["Sites are numbered by element in the order of the structure's list, and are given only where an element's atoms differ by 0.05 e or more.", "A Bader charge is not an oxidation state: in a salt it's usually smaller, and in an alloy it also counts how the atoms share the space.", "Our own script averages the atoms' charges, and gives any maximum of the density on a bond between two like atoms of a non-metal or metalloid to those atoms.", "Electrons between the atoms, as in an electride, count as an atom's unless the density has a maximum there."], "caution": "The crystal's structure or ground state is in some doubt; see the notes after the results.", "values": {"mean_charges_e": {"Lu": 1.67, "Ni": -1.1, "Si": -0.28}, "charges_of_unlike_sites_e": {"Si1": -0.75, "Si2": 0.19}, "mean_basin_volumes_Å3": {"Lu": 14.0, "Ni": 14.8, "Si": 16.4}}, "structure": {"cell": {"a": 3.861, "b": 16.457, "c": 3.881}, "sites": [["Lu", "4c", 0, 0.105, 0.25], ["Ni", "4c", 0, 0.3251, 0.25], ["Si", "4c", 0, 0.4601, 0.25], ["Si", "4c", 0, 0.7494, 0.25]], "relaxed_in": "r²SCAN", "starting_structure": "a calculated one from the Materials Project"}, "ground_state": {"method": "r²SCAN", "program": "our DFT code", "energy_above_hull_meV_per_atom": 0, "magnetic_order": "none"}, "notes_on_the_results": {"notes": ["The remaining notes are on the crystal's structure and ground state.", "Learned potentials relaxed some other structures of this formula and put them higher, and DFT didn't calculate them, so one may still be lower."]}, "run_times": {"this_property": ["Our DFT code, r²SCAN single point with Bader charges (8 atoms, 720 k-points): 39 s on 4 vCPUs (AMD EPYC)."]}}